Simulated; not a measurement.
{"formula": "Sr2In2O5", "space_group": "Ima2", "property": "point defect", "of": {"defect": "Sm on Sr's site"}, "method": {"name": "r²SCAN supercell at one k-point, searched from several starting structures in PBEsol, corrected for its size, and set against HSE06's band edges, with the 4f electrons of Sm held in the core, as many as Sm³⁺ has", "program": "VASP 6.6.1, with our DFT code for the band edges and the permittivity, and pydefect 0.10.1 for the correction", "known_error": "This sort of defect wasn't checked systematically, but donors' levels deeper than 0.1 eV were 0.4 eV from measured ones on average, and anion vacancies' 0.6 eV; any level at which the 4f shell of Sm gains or loses an electron is missing, and so is any charge that needs one; formation energies were 0.5 eV off for Schottky and Frenkel pairs, nearly all in halides, and a like calculation of neutral oxygen vacancies was 0.8 eV off."}, "notes": ["Charges from +1 to −1 were calculated, in a supercell of 90 atoms whose images lie 12.2 Å apart. There, at one mean-value k-point, away from Γ, VASP relaxed eight defect structures with PBEsol, and then, with r²SCAN, the best at each charge that the defect held. A relaxation stops, often at its first step in the second functional, once it is predicted to gain under 4 meV more in the first or 8 meV in the second, and that gain is counted. One that runs out of steps may have up to 50 meV left. The size correction (after Kumagai and Oba) uses a static permittivity of 11.4 to 15.8 by axis.", "Only the nearest neighbours are listed, so longer bonds may be left out.", "The remaining notes are on the crystal's structure and ground state.", "The gap of an oxide of Zn, Cd, In or tetravalent Sn in r²SCAN is often half the real one."], "caution": "Some of these results are doubtful; see the notes after them.", "structure": {"cell": {"a": 15.862, "b": 6.066, "c": 5.837}, "sites": [["Sr", "8c", 0.107, 0.025, 0], ["In", "4a", 0, 0, 0.4866], ["In", "4b", 0.25, 0.5634, 0.028], ["O", "4b", 0.25, 0.6178, 0.3858], ["O", "8c", 0.0161, 0.7442, 0.2403], ["O", "8c", 0.1385, 0.0782, 0.4436]], "relaxed_in": "r²SCAN", "starting_structure": "a measured one from the Crystallography Open Database"}, "values": {"host_band_gap_eV": 2.3, "stable_charges": [1, 0], "transition_levels": [{"charges": "+1/0", "above_valence_band_eV": 2.28, "below_conduction_band_eV": 0.03, "kind": "shallow donor"}], "formation_energy_with_fermi_level_at_valence_band_top_eV": {"+1": -1.55, "0": 0.73}, "formation_energy_with_fermi_level_in_mid_gap_eV": -0.4, "growth_for_these_energies": {"favours_the_defect": "most", "chemical_potentials_from_elements_at_0_K_eV": {"Sm": -4.45, "Sr": -2.7}, "in_equilibrium_with": ["the phases into which the crystal would decompose, in its place", "elemental In", "solid SrIn₂O₄ from the Materials Project", "solid Sm₂O₃ from the Materials Project"]}}, "ground_state": {"method": "r²SCAN", "program": "our DFT code", "energy_above_hull_meV_per_atom": 46, "magnetic_order": "none"}, "notes_on_the_results": {"notes": ["Aligned by the mean electrostatic potential, HSE06's valence-band top lies 0.61 eV below r²SCAN's, and its conduction-band bottom 0.22 eV above r²SCAN's, whose gap is 1.47 eV with the supercell's settings. Unless it is said below, a deep level stays put while those edges move, so its depth changes by that edge's shift.", "The level (+1/0) is shallow: no deeper state of its electron was found by a search that began in PBEsol, and a hydrogen-like model with a calculated band mass of 0.33 free-electron masses binds it by roughly 0.027 eV.", "At a charge of +1, it has 7 O at 2.36 to 2.57 Å, where Sr had 7 O at 2.48 to 2.81 Å.", "These energies put the crystal 46 meV per atom above its competing phases of other formulas, so it is taken as level with them, which narrows the chemical potentials' range or fixes them.", "The 4f electrons of Sm are held in the core, so any band edge, level or trapping that they would bring is left out. At a charge of −1 the extra electrons spread widely from each of the search's usual starting structures that settled in PBEsol, whose conduction band lies too low. So four distorted starting structures were relaxed again at a k-point where that band lies 0.41 eV higher. None gave a settled structure with those electrons localised in the gap. A DX centre isn't ruled out.", "O₂ is taken as no richer than at 1000 K and 1 bar, and all else is at 0 K. With the Fermi level less than 1.55 eV above the valence-band top its energy is below zero, so it would form until it had pushed the Fermi level back."]}, "run_times": {"this_property": ["Our DFT code, r²SCAN single point (18 atoms, 32 k-points): 14 s on 4 vCPUs (Intel Xeon 6975P-C).", "Our DFT code, HSE06 single point (18 atoms, 64 k-points): 2.0 min on 16 vCPUs (AMD EPYC).", "Our DFT code, r²SCAN single point with band energies (18 atoms, 64 k-points, bands at 4 k-points): 25 s on 4 vCPUs (Intel Xeon).", "Our DFT code, r²SCAN DFPT Γ-point phonons, permittivity and Born charges with their ground state (18 atoms, 120 k-points, further k-points of its own for the field's response): 1.8 min on 16 vCPUs (AMD EPYC).", "pydefect, finite-size charge corrections, 7 runs: 2 to 3 s each on 4 vCPUs (AMD EPYC), summing to 15 s.", "Its runs, timed or not, include those on the perfect crystal, and any on an element, but not those behind its hull of competing phases."]}}